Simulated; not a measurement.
{"formula": "CaIn2As2", "space_group": "R-3m", "property": "infrared spectrum", "method": {"name": "r²SCAN+rVV10, from the harmonic vibrations at Γ and the Born charges, with the response to a field in r²SCAN", "program": "dft", "known_error": "In our tests of r²SCAN on 200 measured infrared and Raman lines of 41 crystals, half of the frequencies were within 1.6% and nine in ten within 7%, soft ones worst, but no intensity was compared with a measurement."}, "notes": ["By symmetry, the optical modes are 2A1g + 2Eg, seen in Raman spectra alone; and 2A2u + 2Eu, seen in infrared spectra alone.", "Only a few kinds of bond are examined in naming a mode's motion, so it may also stretch others.", "The lines are at their harmonic, transverse frequencies. Stability away from Γ wasn't calculated. Intensities are areas, averaged over directions and for a mole of the formula as it's written. A relative one has the largest as 100, and is null where symmetry forbids the line. Brackets give the direction of the field that is absorbed. Only the main shares of the kinetic energy are given."], "caution": "The crystal's structure or ground state is in some doubt; see the notes after the results.", "values": {"infrared_active_lines": 4, "strongest_line_cm-1": null}, "structure": {"cell": {"a": 4.161, "c": 26.511}, "sites": [["Ca", "3a", 0, 0, 0], ["In", "6c", 0, 0, 0.4476], ["As", "6c", 0, 0, 0.265]], "relaxed_in": "r²SCAN+rVV10", "starting_structure": "a calculated one from the Alexandria database"}, "ground_state": {"method": "r²SCAN+rVV10", "program": "dft", "energy_above_hull_meV_per_atom": 0, "magnetic_order": "none"}, "notes_on_the_results": {"notes": ["In r²SCAN+rVV10 the least direct gap is only 0.30 eV, just under our limit of 0.3 eV, below which the response to a field may not be converged. So the spectrum's numbers are only as calculated, and none but the number of lines counts as a value.", "The Born charges, as means over directions and each element's atoms, are 2.85 for Ca, 2.07 for In and −3.50 for As. A line's dipole needn't follow from the mean Born charges, since their principal values run from 2.39 to 3.77 for Ca and from 1.47 to 2.37 for In.", "The highest longitudinal wave lies at 233 cm⁻¹.", "The remaining notes are on the crystal's structure and ground state.", "In r²SCAN+rVV10, a gap as narrow as this crystal's is often half the real one, or less."]}, "run_times": {"this_property": ["r²SCAN+rVV10 finite-difference Γ-point phonons with their ground state (5 atoms, 392 k-points): 23 s on 16 vCPUs (Intel Xeon).", "r²SCAN DFPT permittivity and Born charges with their ground state (5 atoms, 392 k-points, further k-points of its own for the field's response): 67 s on 16 vCPUs (Intel Xeon).", "Together these used 24 vCPU-minutes."]}}